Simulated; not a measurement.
{"formula": "Ag3RuCl8", "space_group": "C222", "property": "band gap", "method": {"name": "HSE06, without phonons or spin–orbit coupling", "program": "dft", "known_error": "In our tests HSE06 left no gap in two magnets that are measured to have one of about 1 eV or more."}, "notes": ["The calculation keeps the crystal's symmetry, so it could miss a gap that needs orbitals or charges to order, or atoms to pair.", "Spin–orbit coupling, which is left out, can open a gap in a partly filled 4d or 5d shell.", "The remaining notes are on the crystal's structure and ground state.", "Without a U, r²SCAN+rVV10 can turn an insulating oxide or halide with moments into a metal.", "r²SCAN+rVV10 can give a metal moments that are too large, or that the real one lacks, and can choose the wrong order."], "caution": "The crystal's structure or ground state is in some doubt; see the notes after the results.", "structure": {"cell": {"a": 6.953, "b": 10.767, "c": 7.678}, "sites": [["Ag", "2a", 0, 0, 0], ["Ag", "4k", 0.25, 0.25, 0.7594], ["Ru", "2d", 0, 0, 0.5], ["Cl", "4g", 0, 0.2314, 0], ["Cl", "4h", 0, 0.2186, 0.5], ["Cl", "8l", 0.2394, -0.0026, 0.7118]], "relaxed_in": "r²SCAN+rVV10", "starting_structure": "a calculated one from the Alexandria database"}, "values": {"band_gap_eV": 0.0}, "ground_state": {"method": "r²SCAN+rVV10", "program": "dft", "energy_above_hull_meV_per_atom": 18, "band_gap_eV": 0.0, "magnetic_order": "ferromagnetic"}, "notes_on_the_results": {"notes": ["Neither spin has a gap at the Fermi level in HSE06.", "The remaining notes are on the crystal's structure and ground state.", "Another structure of this formula, one built by analogy with a form of Ag₃PuCl₈, in space group R-3m, lies 17 meV per atom below the crystal.", "The ground state leaves out spin–orbit coupling, which is strong on Ru, and can change or remove the moments, and with them the order and any gap."]}, "run_times": {"this_property": ["HSE06 single point with band energies (12 atoms, 64 k-points, bands at 7 k-points, spin-polarised): 47 s on 16 vCPUs (AMD EPYC).", "HSE06 single point with band energies (12 atoms, 64 k-points, bands at 7 k-points, spin-polarised): 60 s on 32 vCPUs (Intel Xeon).", "PBEsol+U single point, 6 runs (12 atoms, 16 k-points, spin-polarised): 11 to 16 s each on 4 vCPUs (Intel Xeon), summing to 83 s.", "PBEsol+U search for the lowest filling of the orbitals (12 atoms, 16 k-points, spin-polarised, light settings): 86 s on 4 vCPUs (Intel Xeon).", "Together these used 56 vCPU-minutes."]}}